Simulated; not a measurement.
{"material": "amorphous SiO₂/largely crystalline HfO₂ with an oxide layer of 50% Sr and 50% Ta", "family": "dipole layers between amorphous silica and largely crystalline hafnia", "design": {"dopant": "Ta", "codopant": "Sr", "share": 50}, "added_cations_1e14_per_cm2": {"Sr": 3.63, "Ta": 3.63}, "method": "Learned potentials made this structure. NEP89 quenched the two films, and PET-MAD relaxed them, and then, with every mass set to 25 u, melted the middle of the stack at 5000 K, held it at 3200 K for 4.5 ps, cooled it to 1400 K in 9 ps and then to 100 K, and relaxed it. r²SCAN at 500 eV (PAW, Γ point, dipole correction) then relaxed it for up to 12 steps, towards 0.12 eV/Å. Atoms tagged 0 stayed where the potentials put them, and those tagged 2 moved as one body. The undoped stacks' and crystalline oxides' values were calculated beforehand in the DFT code, with the same PAW files. A threshold shift is the vacuum step of a blank, which is the same stack with a layer of HfO₂, less this stack's.", "check_against_measurements": "This method missed its check: for six elements, differences between mean shifts were 0.32 V off, where 0.25 was allowed and predicting no change gives 0.44. That supports a large change's direction, and not its size. The other quantities are unchecked. Measured with Sr alone, in other stacks: the most negative of five caps of unknown dose (Kirsch et al., Applied Physics Letters, 2008), whose shifts were 0.25 to 0.6 V in size (Sivasubramani et al., VLSI Symposium 2007).", "limits": "There is no silicon channel, gate metal or fixed charge, and the layer was put at the interface by hand. The potentials have no explicit long-range electrostatics. PET-MAD's energies favour large dipoles more than r²SCAN's do, so it probably exaggerates differences between layers. The slab's free faces can set its gap. The melt's height is fixed by an assumed volume for each oxide, which the added thickness mostly repeats.", "note": "This is one small glass. Its step scatters from glass to glass by 0.6 to 1.2 V, depending on the layer, so only the mean of many is a prediction. A state's shares are as the DFT code divides it among the atoms, and another division would give other shares.", "zero_of_the_shifts": "The blank only adds HfO₂ to HfO₂, which should shift nothing, yet its vacuum step lies 0.26 ± 0.05 V from that of the stack with no layer, for an unknown cause. So the zero of these shifts is unsure by about that much, and those from the blank were mostly more negative than the measured ones.", "threshold_shift_of_all_cells_V": {"mean": -0.627, "standard_error": 0.074, "cells": 128, "mean_from_the_stack_with_no_layer": -0.362}, "r2SCAN": {"vacuum_step_hafnia_less_silica_eV": -1.351, "slab_gap_eV": 4.438, "highest_filled_state_shares": {"O": 0.96, "Si": 0.0, "Hf": 0.0, "Ta": 0.02, "Sr": 0.01}, "lowest_empty_state_shares": {"O": 0.4, "Si": 0.0, "Hf": 0.6, "Ta": 0.0, "Sr": 0.0}, "threshold_shift_V": 0.206, "largest_force_left_eV_per_angstrom": 0.098, "dopants": {"Sr": {"effective_coordination_number": 4.95, "oxygen_bond_angstrom": 2.471, "share_of_its_oxygens_on_Si": 0.53, "share_of_its_oxygens_on_Hf": 0.27}, "Ta": {"effective_coordination_number": 4.42, "oxygen_bond_angstrom": 1.901, "share_of_its_oxygens_on_Si": 0.33, "share_of_its_oxygens_on_Hf": 0.44}}, "Si_O_Si_bridges": 41, "oxygens_on_one_Si": 14, "O_O_bonds": 0}, "structure_from_the_learned_potentials": {"cell_angstrom": [10.5, 10.5, 29.0], "elements": "O O O O O O O O O Si O O Si Si O Si Si Si O O O O O O O Si O O O O O Si O O O O O O O O O O Si Si Si O Si O O O Si O O O Si Si O O Si Si Si O Si O Si Si O O Si O Si Si O Hf O O Hf Hf Hf O O Hf Hf O O O O Hf O O O O Hf Hf Hf Hf Hf O O O O Hf Hf O O O Hf O Hf O O O Hf Hf O O Hf O O Hf O Hf O O O Hf Hf O O O O O O Hf O O O O O O O O O O Ta O Sr Sr O O Ta Ta O Sr O O O O O O O Sr O O O Ta", "tags": "0110111011010100010100100010011100100001110011011111110100010000010011112111221212211112112211111122211222221222112122222212122111112212221211111111111111111111111111", "positions_angstrom": [[2.528, 2.356, 7.662], [1.881, 10.087, 9.423], [8.002, 0.674, 9.6], [9.384, 2.866, 5.39], [1.042, 4.284, 13.351], [9.304, 4.6, 12.19], [7.463, 6.108, 11.093], [5.701, 1.542, 8.048], [1.948, 2.916, 17.868], [2.505, 8.56, 9.48], [9.777, 0.232, 5.659], [2.202, 7.908, 10.907], [1.121, 2.605, 8.436], [9.494, 0.747, 12.364], [4.651, 5.591, 5.12], [5.046, 5.304, 8.274], [5.757, 1.38, 6.435], [9.082, 9.934, 9.684], [10.267, 6.33, 7.475], [8.017, 1.38, 12.103], [6.161, 8.542, 7.777], [0.676, 4.146, 8.28], [2.446, 0.603, 11.89], [8.3, 8.687, 6.108], [2.06, 7.514, 8.26], [2.782, 2.344, 6.044], [3.649, 1.658, 9.794], [6.246, 7.569, 5.334], [6.214, 5.723, 7.242], [8.11, 8.109, 12.756], [9.98, 10.469, 11.001], [8.418, 4.826, 10.863], [2.756, 3.814, 5.356], [6.211, 10.37, 5.96], [8.696, 8.421, 10.178], [10.495, 1.789, 7.595], [9.468, 9.701, 8.114], [2.093, 6.323, 5.951], [4.251, 1.66, 5.822], [4.077, 8.953, 9.271], [1.194, 2.071, 9.949], [6.24, 8.36, 10.611], [6.706, 8.83, 6.28], [8.045, 3.649, 5.976], [2.31, 0.895, 10.326], [5.912, 1.892, 10.643], [3.29, 5.213, 5.938], [0.106, 4.518, 16.555], [7.521, 9.005, 15.469], [4.973, 6.558, 9.257], [1.835, 1.571, 16.872], [5.229, 3.908, 9.131], [0.375, 8.068, 13.602], [7.951, 3.373, 10.336], [1.117, 7.121, 6.989], [7.498, 1.821, 10.646], [1.428, 1.684, 5.395], [7.371, 4.934, 5.148], [9.78, 4.975, 8.241], [10.113, 3.616, 13.233], [6.162, 5.963, 5.637], [6.855, 2.518, 6.0], [9.676, 9.382, 6.543], [8.59, 4.231, 7.416], [10.389, 1.69, 5.963], [5.442, 8.123, 9.201], [3.717, 4.89, 7.469], [0.492, 8.458, 6.298], [6.043, 8.58, 15.828], [9.466, 5.381, 9.756], [5.041, 2.288, 9.335], [7.638, 7.767, 11.268], [3.555, 9.029, 23.88], [3.56, 4.315, 18.379], [8.913, 2.978, 18.203], [3.142, 7.907, 16.314], [1.806, 2.629, 23.45], [1.807, 7.878, 23.448], [0.104, 4.246, 18.567], [7.058, 6.588, 23.816], [3.51, 2.797, 19.853], [3.555, 5.214, 22.349], [5.306, 7.877, 23.448], [1.867, 8.798, 18.367], [5.82, 8.23, 17.461], [5.164, 2.756, 17.865], [5.365, 5.331, 18.33], [0.06, 10.464, 22.349], [0.092, 7.905, 19.808], [3.57, 4.906, 16.344], [0.054, 3.779, 23.874], [5.305, 9.344, 22.06], [1.791, 1.476, 19.765], [5.168, 1.55, 19.741], [5.397, 6.681, 19.803], [10.408, 9.378, 18.258], [7.084, 4.118, 18.403], [5.506, 7.252, 15.032], [0.057, 6.59, 23.816], [3.558, 1.339, 23.822], [1.807, 4.093, 22.058], [7.145, 9.439, 18.648], [3.771, 9.241, 17.739], [8.809, 9.348, 22.056], [1.809, 1.366, 21.868], [8.81, 6.619, 21.862], [8.806, 2.627, 23.443], [0.057, 9.031, 23.874], [8.85, 1.602, 19.739], [7.054, 3.778, 23.869], [5.303, 1.365, 21.862], [7.058, 1.338, 23.813], [8.83, 6.808, 19.727], [1.971, 7.097, 19.719], [5.306, 6.616, 21.865], [9.439, 10.4, 13.725], [5.305, 2.628, 23.443], [8.806, 4.096, 22.055], [8.812, 1.368, 21.86], [0.056, 5.213, 22.348], [1.809, 6.615, 21.865], [7.057, 10.461, 22.347], [0.071, 0.152, 20.183], [3.556, 3.78, 23.876], [1.834, 5.549, 18.463], [7.056, 5.213, 22.348], [3.556, 10.462, 22.354], [10.379, 5.411, 20.22], [8.704, 0.233, 18.24], [6.984, 7.955, 20.004], [3.617, 5.542, 20.217], [3.48, 0.249, 20.17], [1.809, 9.342, 22.056], [8.808, 7.88, 23.444], [7.076, 0.183, 20.258], [3.556, 6.588, 23.82], [0.057, 1.338, 23.82], [5.304, 4.094, 22.054], [3.911, 7.982, 19.394], [7.057, 9.029, 23.873], [6.962, 2.634, 19.807], [0.196, 2.726, 19.968], [7.159, 5.387, 20.159], [8.985, 6.65, 15.097], [8.935, 5.004, 15.918], [2.944, 6.534, 13.752], [9.297, 1.271, 15.885], [2.588, 2.47, 13.502], [7.238, 4.394, 16.395], [5.412, 0.123, 18.26], [3.779, 6.468, 15.361], [9.324, 8.536, 14.502], [10.143, 9.211, 16.127], [2.563, 8.99, 13.063], [6.967, 1.419, 16.052], [1.318, 1.713, 15.403], [8.717, 8.206, 18.214], [0.794, 0.789, 17.873], [3.199, 0.703, 17.153], [10.382, 2.085, 12.709], [4.958, 9.842, 15.761], [0.868, 6.29, 12.064], [4.421, 2.181, 14.964], [9.144, 3.613, 14.545], [8.816, 5.497, 18.104], [5.217, 1.365, 16.347]]}, "structure_after_r2SCAN": {"cell_angstrom": [10.5, 10.5, 29.0], "elements": "O O O O O O O O O Si O O Si Si O Si Si Si O O O O O O O Si O O O O O Si O O O O O O O O O O Si Si Si O Si O O O Si O O O Si Si O O Si Si Si O Si O Si Si O O Si O Si Si O Hf O O Hf Hf Hf O O Hf Hf O O O O Hf O O O O Hf Hf Hf Hf Hf O O O O Hf Hf O O O Hf O Hf O O O Hf Hf O O Hf O O Hf O Hf O O O Hf Hf O O O O O O Hf O O O O O O O O O O Ta O Sr Sr O O Ta Ta O Sr O O O O O O O Sr O O O Ta", "tags": "0110111011010100010100100010011100100001110011011111110100010000010011112111221212211112112211111122211222221222112122222212122111112212221211111111111111111111111111", "positions_angstrom": [[2.528, 2.356, 7.662], [1.901, 10.135, 9.281], [7.958, 0.626, 9.582], [9.384, 2.866, 5.39], [1.219, 4.116, 13.145], [9.469, 4.568, 12.092], [7.461, 6.042, 11.12], [5.701, 1.542, 8.048], [2.142, 2.576, 17.409], [2.516, 8.613, 9.428], [9.777, 0.232, 5.659], [2.249, 8.0, 10.867], [1.121, 2.605, 8.436], [9.567, 0.639, 12.234], [4.651, 5.591, 5.12], [5.046, 5.304, 8.274], [5.757, 1.38, 6.435], [9.029, 9.877, 9.647], [10.267, 6.33, 7.475], [8.061, 1.252, 12.076], [6.161, 8.542, 7.777], [0.676, 4.146, 8.28], [2.456, 0.498, 11.795], [8.3, 8.687, 6.108], [2.06, 7.514, 8.26], [2.782, 2.344, 6.044], [3.664, 1.71, 9.817], [6.246, 7.569, 5.334], [6.214, 5.723, 7.242], [8.013, 8.101, 12.708], [10.019, 10.381, 10.864], [8.455, 4.792, 10.866], [2.756, 3.814, 5.356], [6.211, 10.37, 5.96], [8.626, 8.368, 10.127], [10.495, 1.789, 7.595], [9.468, 9.701, 8.114], [2.093, 6.323, 5.951], [4.251, 1.66, 5.822], [4.082, 8.999, 9.185], [1.218, 2.085, 9.946], [6.193, 8.31, 10.594], [6.706, 8.83, 6.28], [8.045, 3.649, 5.976], [2.326, 0.879, 10.26], [5.933, 1.901, 10.657], [3.29, 5.213, 5.938], [0.282, 4.24, 16.168], [7.692, 8.694, 15.465], [4.92, 6.567, 9.236], [2.066, 1.203, 16.459], [5.25, 3.92, 9.141], [0.344, 7.757, 13.231], [8.003, 3.323, 10.363], [1.117, 7.121, 6.989], [7.518, 1.774, 10.654], [1.428, 1.684, 5.395], [7.371, 4.934, 5.148], [9.78, 4.975, 8.241], [10.28, 3.475, 13.023], [6.162, 5.963, 5.637], [6.855, 2.518, 6.0], [9.676, 9.382, 6.543], [8.59, 4.231, 7.416], [10.389, 1.69, 5.963], [5.415, 8.125, 9.176], [3.717, 4.89, 7.469], [0.492, 8.458, 6.298], [6.18, 8.217, 15.528], [9.436, 5.403, 9.728], [5.069, 2.296, 9.342], [7.587, 7.708, 11.22], [3.76, 8.623, 23.438], [3.758, 3.964, 17.93], [9.107, 2.624, 17.796], [3.336, 7.604, 15.965], [2.011, 2.222, 23.008], [2.012, 7.471, 23.006], [0.321, 3.883, 18.143], [7.263, 6.182, 23.375], [3.7, 2.41, 19.406], [3.76, 4.807, 21.908], [5.511, 7.47, 23.007], [2.057, 8.428, 18.0], [5.892, 7.832, 17.152], [5.382, 2.404, 17.46], [5.55, 4.98, 17.89], [0.265, 10.058, 21.907], [0.288, 7.526, 19.436], [3.743, 4.57, 15.893], [0.259, 3.373, 23.432], [5.51, 8.938, 21.619], [2.003, 1.112, 19.332], [5.372, 1.181, 19.313], [5.592, 6.333, 19.358], [10.623, 9.02, 17.886], [7.242, 3.737, 18.0], [5.716, 6.911, 14.677], [0.262, 6.184, 23.374], [3.763, 0.933, 23.381], [2.012, 3.687, 21.616], [7.377, 9.063, 18.162], [3.952, 8.911, 17.448], [9.014, 8.942, 21.615], [2.014, 0.96, 21.426], [9.015, 6.212, 21.42], [9.011, 2.22, 23.001], [0.262, 8.625, 23.432], [9.05, 1.224, 19.318], [7.258, 3.371, 23.428], [5.508, 0.959, 21.42], [7.262, 0.932, 23.372], [9.028, 6.444, 19.322], [2.153, 6.71, 19.321], [5.511, 6.21, 21.423], [9.612, 10.216, 13.54], [5.51, 2.221, 23.002], [9.011, 3.69, 21.613], [9.017, 0.962, 21.419], [0.261, 4.806, 21.906], [2.014, 6.209, 21.423], [7.262, 10.055, 21.906], [0.27, -0.228, 19.755], [3.761, 3.374, 23.434], [2.036, 5.187, 18.038], [7.26, 4.807, 21.906], [3.761, 10.056, 21.912], [10.592, 5.034, 19.79], [8.929, -0.118, 17.817], [7.19, 7.582, 19.549], [3.825, 5.141, 19.778], [3.686, -0.158, 19.695], [2.014, 8.935, 21.614], [9.013, 7.474, 23.003], [7.313, -0.224, 19.809], [3.761, 6.182, 23.378], [0.262, 0.932, 23.378], [5.509, 3.688, 21.612], [4.068, 7.614, 19.078], [7.262, 8.623, 23.432], [7.16, 2.244, 19.398], [0.412, 2.345, 19.532], [7.337, 5.004, 19.736], [9.071, 6.408, 14.803], [9.069, 4.767, 15.626], [3.098, 6.358, 13.396], [9.535, 1.08, 15.625], [2.857, 2.409, 13.242], [7.382, 4.075, 16.02], [5.645, -0.225, 17.845], [3.954, 6.183, 14.975], [9.409, 8.299, 14.235], [10.38, 8.913, 15.785], [2.431, 8.99, 13.11], [7.202, 1.067, 15.686], [1.584, 1.29, 14.971], [8.957, 7.827, 17.82], [1.016, 0.439, 17.461], [3.429, 0.369, 16.781], [10.483, 1.963, 12.454], [5.143, 9.494, 15.386], [1.175, 6.071, 11.741], [4.679, 1.832, 14.566], [9.284, 3.345, 14.291], [8.983, 5.14, 17.708], [5.452, 0.99, 15.941]]}, "run_times": ["melt and quench of 2 cells with the learned potential PET-MAD, 64 runs (166 atoms): 3,141 to 6,192 s each on 4 vCPUs (AMD EPYC).", "r²SCAN relaxation, 128 runs (166 atoms): 117 to 1,399 s each on 16 vCPUs (AMD EPYC, Intel Xeon).", "HSE06 single point, 4 runs (166 atoms): 472 to 750 s each on 16 vCPUs (AMD EPYC, Intel Xeon)."]}